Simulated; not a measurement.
{"formula": "Cs2Na12S7", "space_group": "P-3", "property": "electric field gradients and quadrupole couplings", "method": {"name": "r²SCAN", "program": "dft", "known_error": "In our tests on 74 crystals, 83 quadrupole couplings of various elements lay typically 10% from the measured ones, and within 25% four times in five, though small ones can be far off."}, "notes": ["The gradients are for atoms at rest. Vzz is the tensor's principal value of largest size. A coupling is the size of eQVzz/h, for the isotope's tabulated quadrupole moment Q (Stone, IAEA, INDC(NDS)-0833, 2021). A site's number counts its element's sites in the structure's order.", "The remaining notes are on the crystal's structure and ground state.", "The gap in r²SCAN is typically 20 to 30% too narrow, by our tests."], "caution": "Some of these results are doubtful; see the notes after them.", "structure": {"cell": {"a": 11.352, "c": 4.501}, "sites": [["Cs", "2d", "1/3", "2/3", 0.2468], ["Na", "6g", 0.0592, 0.4348, 0.7511], ["Na", "6g", 0.1159, 0.2499, 0.245], ["S", "1a", 0, 0, 0], ["S", "6g", 0.1041, 0.7031, 0.7435]], "relaxed_in": "r²SCAN", "starting_structure": "a calculated one from the Alexandria database"}, "values": {"sites": {"Cs": {"Vzz_1e21_V_per_m2": -3.58, "asymmetry": 0.0, "isotope": "133Cs", "quadrupole_coupling_size_MHz": 0.297, "highest_NQR_line_MHz": 0.064}, "Na1": {"Vzz_1e21_V_per_m2": -0.23, "asymmetry": 0.59, "Vzz_axis": "at right angles to c", "isotope": "23Na", "quadrupole_coupling_size_MHz": 0.567, "highest_NQR_line_MHz": 0.3}, "Na2": {"Vzz_1e21_V_per_m2": -1.1, "asymmetry": 0.67, "Vzz_axis": "towards a neighbouring S", "isotope": "23Na", "quadrupole_coupling_size_MHz": 2.76, "highest_NQR_line_MHz": 1.48}, "S1": {"Vzz_1e21_V_per_m2": 0.85, "asymmetry": 0.0, "isotope": "33S", "quadrupole_coupling_size_MHz": 1.43, "highest_NQR_line_MHz": 0.714}, "S2": {"Vzz_1e21_V_per_m2": 1.45, "asymmetry": 0.81, "isotope": "33S", "quadrupole_coupling_size_MHz": 2.43, "highest_NQR_line_MHz": 1.34}}}, "ground_state": {"method": "r²SCAN", "program": "dft", "energy_above_hull_meV_per_atom": 27, "magnetic_order": "none"}, "notes_on_the_results": {"notes": ["Where the asymmetry is near 1, Vzz's sign and axis say little."]}, "run_times": {"this_property": ["r²SCAN single point with electric field gradients (21 atoms, 81 k-points): 11 s on 16 vCPUs (Intel Xeon)."]}}